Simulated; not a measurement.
{"material": "amorphous Sb₄₀Se₅₂Te₈", "nominal_atomic_percent": {"Sb": 40.0, "Se": 52.0, "Te": 8.0}, "how_its_cells_were_made": "A learned potential (a NEP) cooled 6 melts of about 100 atoms (starting temperature 1200 K) at 0.7 to 2.1 K/ps, under 0.3 GPa, and another, PET-MAD, annealed them. VASP, in r²SCAN+rVV10 without spin, then relaxed each glass's atoms and volume at 0 K. The melts were cooled under a load, which was chosen to bring six trial glasses near their measured densities. So fast a quench leaves more disorder than a real glass has, and the composition may really crystallise or unmix.", "cell": "Number 4 of 6. One cell's values scatter about the glass's.", "atoms_in_the_cell": {"Sb": 40, "Se": 52, "Te": 8}, "structure": {"method": "A learned potential's quench, last relaxed in r²SCAN+rVV10 by our DFT code.", "cubic_cell_side_angstrom": 14.656, "positions_angstrom": {"Sb": [[1.09, 14.46, 11.21], [12.99, 1.94, 0.71], [0.32, 9.72, 2.35], [3.68, 7.99, 6.56], [9.28, 1.56, 0.9], [0.47, 5.7, 11.45], [0.34, 12.29, 5.23], [12.91, 1.7, 11.25], [4.06, 11.55, 8.79], [14.57, 1.58, 4.79], [10.28, 0.56, 4.48], [12.69, 6.67, 8.56], [1.36, 3.94, 8.07], [1.13, 6.69, 0.38], [10.59, 11.48, 5.77], [5.93, 0.49, 7.99], [9.15, 6.22, 12.21], [4.52, 2.98, 10.65], [5.49, 8.74, 11.87], [7.21, 9.02, 5.21], [11.27, 11.27, 1.93], [7.13, 11.95, 11.93], [9.39, 9.61, 9.04], [5.94, 5.54, 14.16], [6.88, 2.32, 4.48], [0.26, 5.65, 4.01], [11.48, 12.49, 10.11], [10.65, 3.63, 7.63], [1.63, 9.81, 12.54], [7.87, 8.69, 0.72], [4.8, 2.37, 1.1], [1.69, 3.07, 14.08], [14.57, 10.14, 8.49], [4.85, 6.69, 3.15], [9.3, 0.21, 12.4], [4.44, 11.97, 0.14], [1.22, 14.02, 1.64], [7.44, 5.56, 8.22], [3.66, 14.33, 4.86], [11.28, 9.17, 13.33]], "Se": [[6.03, 4.4, 2.3], [8.74, 8.83, 12.45], [14.32, 8.08, 12.43], [12.37, 10.41, 4.1], [5.38, 12.74, 6.89], [10.12, 12.39, 12.48], [11.77, 9.82, 10.22], [14.15, 0.55, 9.27], [8.71, 4.54, 6.15], [4.68, 9.52, 4.65], [6.19, 6.22, 11.5], [14.15, 4.47, 13.94], [2.37, 12.18, 3.01], [2.39, 9.05, 0.95], [13.14, 3.05, 3.08], [13.52, 13.94, 3.84], [5.27, 8.47, 14.57], [13.71, 7.41, 1.87], [12.87, 4.83, 10.41], [2.16, 5.13, 2.3], [3.87, 0.65, 9.6], [2.13, 1.38, 3.22], [13.26, 12.1, 7.4], [11.31, 14.59, 1.19], [3.04, 8.09, 11.27], [9.64, 6.54, 9.26], [1.83, 3.97, 5.54], [10.72, 8.8, 1.26], [3.16, 5.03, 13.35], [7.97, 0.22, 5.65], [1.65, 14.2, 6.54], [2.24, 10.57, 7.15], [4.39, 11.79, 12.21], [4.59, 1.87, 6.14], [8.51, 6.14, 0.25], [1.52, 2.45, 11.53], [10.59, 0.83, 10.25], [7.04, 14.44, 11.18], [3.8, 4.56, 8.71], [0.6, 11.44, 10.59], [10.35, 9.06, 6.67], [13.64, 14.34, 12.79], [9.35, 12.31, 8.63], [7.53, 7.33, 3.19], [12.56, 5.03, 6.56], [5.0, 5.86, 5.56], [9.53, 2.78, 3.29], [11.64, 1.47, 6.48], [11.65, 6.69, 12.93], [10.91, 3.25, 14.4], [6.07, 0.64, 2.58], [3.23, 14.31, 14.52]], "Te": [[13.65, 11.34, 0.31], [5.82, 9.35, 8.66], [7.35, 3.12, 9.65], [1.15, 8.14, 5.06], [7.29, 12.44, 0.05], [8.24, 11.29, 3.97], [6.65, 2.75, 13.61], [0.91, 6.71, 8.57]]}}, "density": {"method": "The volume that VASP's r²SCAN+rVV10 gave after the learned potential's quench.", "known_error": "It was about 4% under the measured density in 32 chalcogenide glasses and films.", "g_per_cm3": 5.27}, "thermal_conductivity": {"method": "Calculated by the harmonic theory of Allen and Feldman, in r²SCAN+rVV10 without spin, by our plane-wave PAW DFT code. That relaxed the cell's atoms again at its volume, to 0.003 eV/Å, and found its force constants by perturbation theory, at 300 eV and Γ. They were interpolated to 4×4×4 wavevectors, with the long-ranged forces of the Born charges. A mode's diffusivity sums its couplings to the others by the heat flux, and we gave that sum's delta function a Gaussian's standard deviation of 0.32 meV, which is four spacings of the lower half of the modes. The modes have Bose–Einstein statistics, and the structure is frozen at every temperature. Anharmonicity, the long free paths of sound waves, any electrons' heat and a film's interfaces are left out.", "known_error": "It usually reads low, and it failed its check on changes. For about 35 chalcogenide glasses and films at room temperature, it gave a median of about 0.75 of the measured value, and 0.6 to 1.15 for eight in ten. Most bulk selenides read about 0.7, as did Ge₂Sb₂Te₅, the best-measured film, while one laboratory's films and two Te-rich glasses mostly read high. It followed the changes among bulk Ge–Ga–Se glasses, but among like tellurides it did worse than assuming none. Other temperatures are unchecked, and many such glasses soften or crystallise below 600 K.", "at_300_k_w_per_m_k": 0.186, "along_x_y_and_z_at_300_k_w_per_m_k": [0.198, 0.166, 0.196], "by_temperature_w_per_m_k": {"100 K": 0.166, "150 K": 0.178, "200 K": 0.183, "250 K": 0.185, "300 K": 0.186, "400 K": 0.188, "500 K": 0.189, "600 K": 0.189}}, "dielectric_response": {"method": "Perturbation theory in r²SCAN+rVV10 by our DFT code, on one shifted k-point, with the ions' part from the harmonic modes at Γ. One soft mode can dominate that part in a cell.", "known_error": "These weren't checked against measurements, and defect levels in a quenched cell's gap can inflate them. In 99 chalcogenide cells the electronic constant was a median 6% above that of a method in VASP, and the static one 9%. In this cell, the program warned that the k-points may be too few for this response.", "electronic_dielectric_constant": 11.7, "static_dielectric_constant": 31.9, "mean_born_charges_e": {"Sb": 3.51, "Se": -2.35, "Te": -2.28}}, "notes_on_the_results": {"remarks": ["2 of the 6 melts showed Bragg peaks at first, and ended amorphous only when cooled again, faster."]}, "run_times": ["r²SCAN+rVV10 relaxation, perturbation theory with a field and Allen–Feldman sums in our DFT code (100 atoms): 1,227 s on 16 vCPUs (AMD EPYC)."]}